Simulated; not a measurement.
{"formula": "SiSeS", "space_group": "Ima2", "property": "Seebeck coefficient against doping and temperature", "of": {"carriers": "holes"}, "method": {"name": "Boltzmann equation at a constant relaxation time, on HSE06's bands with spin–orbit coupling, as our own script fitted them to its levels and r²SCAN's", "program": "The DFT code and BoltzTraP2 26.3.1", "known_error": "In our only tests with gaps over 1 eV in r²SCAN, on three oxides and TiCoSb, whose gaps reach 2.2 eV, it fell short of all 14 measured coefficients, typically by a third."}, "notes": ["BoltzTraP2 interpolated the bands from 195 k-points that symmetry leaves distinct, and misses further points near the edges by about 1 meV.", "Each mass is that of one parabolic band with as many holes and the same conductivity or Seebeck coefficient.", "The values without an axis are for grains of all orientations side by side.", "While one sign of carrier conducts, the coefficient depends on how the relaxation time changes with energy, and not on its length. The second set of values has scattering in proportion to the density of states, which in doped crystals missed measurements by more, nearly always falling short, and sometimes had the wrong sign.", "The highest power factor is sought among the dopings of 10¹⁷ to 10²¹ per cm³ that give the coefficient the carriers' own sign, and leave the Fermi level within 0.5 eV of the gap.", "Doping only moves the Fermi level in the static crystal's bands, which is crude at 10²¹ per cm³. Phonon drag and polarons are left out, and whether the crystal can be so doped or so heated isn't calculated.", "The remaining notes are on the crystal's structure and ground state.", "The gap in r²SCAN+rVV10 is typically 20 to 30% too narrow, by our tests."], "values": {"net_doping_per_cm3": [1e+18, 1e+19, 1e+20, 1e+21], "seebeck_coefficient_microvolt_per_K": {"300 K": [644, 446, 251, 75], "600 K": [712, 514, 316, 124], "900 K": [746, 548, 349, 152]}, "seebeck_coefficient_with_scattering_by_density_of_states_microvolt_per_K": {"300 K": [604, 407, 220, 67], "600 K": [690, 491, 295, 107], "900 K": [724, 526, 328, 131]}, "seebeck_coefficient_by_axis_microvolt_per_K": {"a": {"300 K": [650, 452, 256, 77], "600 K": [717, 519, 321, 128], "900 K": [751, 553, 354, 157]}, "b": {"300 K": [608, 410, 218, 71], "600 K": [698, 500, 304, 131], "900 K": [750, 552, 355, 168]}, "c": {"300 K": [642, 444, 249, 73], "600 K": [708, 510, 312, 118], "900 K": [739, 541, 342, 143]}}, "conductivity_over_relaxation_time_1e18_per_ohm_m_s": {"300 K": [0.015, 0.15, 1.5, 14], "600 K": [0.014, 0.14, 1.4, 13], "900 K": [0.013, 0.13, 1.3, 12]}, "conductivity_over_relaxation_time_by_axis_1e18_per_ohm_m_s": {"a": {"300 K": [0.023, 0.23, 2.3, 22], "600 K": [0.022, 0.22, 2.2, 21], "900 K": [0.021, 0.21, 2.1, 20]}, "b": {"300 K": [0.0027, 0.026, 0.24, 1.7], "600 K": [0.002, 0.02, 0.19, 1.7], "900 K": [0.0018, 0.018, 0.18, 1.6]}, "c": {"300 K": [0.021, 0.21, 2.0, 18], "600 K": [0.019, 0.19, 1.8, 17], "900 K": [0.017, 0.17, 1.6, 15]}}, "fermi_level_below_the_valence_band_top_eV": {"300 K": [-0.13, -0.07, -0.01, 0.11], "600 K": [-0.31, -0.19, -0.07, 0.09], "900 K": [-0.51, -0.33, -0.15, 0.07]}, "conductivity_mass_in_electron_masses": {"300 K": [1.8, 1.8, 1.8, 2.0], "600 K": [2.0, 2.0, 2.0, 2.1], "900 K": [2.2, 2.2, 2.2, 2.3]}, "seebeck_mass_in_electron_masses": {"300 K": [3.2, 3.2, 3.2, 2.6], "600 K": [2.7, 2.7, 2.7, 2.3], "900 K": [2.4, 2.4, 2.3, 2.1]}, "highest_power_factor_over_relaxation_time_1e10_W_per_m_K2_s": {"300 K": 12, "600 K": 22, "900 K": 29}, "doping_at_that_power_factor_per_cm3": {"300 K": 3e+20, "600 K": 5e+20, "900 K": 7e+20}, "seebeck_coefficient_at_that_power_factor_microvolt_per_K": {"300 K": 161, "600 K": 174, "900 K": 181}, "gap_of_these_bands_eV": 3.2}, "structure": {"cell": {"a": 5.67, "b": 9.736, "c": 5.747}, "sites": [["Si", "4a", 0, 0, 0], ["Se", "4b", 0.25, 0.1278, 0.2209], ["S", "4b", 0.25, 0.6118, 0.2947]], "relaxed_in": "r²SCAN+rVV10", "starting_structure": "a calculated one from the Open Quantum Materials Database"}, "ground_state": {"method": "r²SCAN+rVV10", "program": "dft", "energy_above_hull_meV_per_atom": 18, "magnetic_order": "none"}, "notes_on_the_results": {"notes": ["The bands are r²SCAN's, corrected by a fit to HSE06's own levels at 59 k-points. Near the edges the fit misses a point that is left out of it by about 1 meV, on average.", "The bands have a gap of 3.20 eV, against a gap of 2.56 eV in r²SCAN with spin–orbit coupling.", "Within 0.3 eV of their top, the valence bands have maxima at a point near k = (0, 0.01, 0.57) (2 valleys). Here k is in the reciprocal axes of the conventional cell. Valleys with a barrier of under 15 meV between them count as one."]}, "run_times": {"this_property": ["r²SCAN single point, 2 runs (6 atoms): 6 s (72 k-points) and 9 s (245 k-points) on 4 vCPUs (AMD EPYC).", "r²SCAN single point with band energies, 2 runs (6 atoms, 72 k-points): 7 s (bands at 11 k-points) and 11 s (bands at 78 k-points) on 4 vCPUs (AMD EPYC).", "r²SCAN+SOC single point with band energies, 3 runs (6 atoms, 72 k-points): from 8 s (bands at 31 k-points) to 20 s (bands at 147 k-points) on 16 vCPUs (AMD EPYC), summing to 41 s.", "r²SCAN+SOC single point with band energies, 2 runs (6 atoms, 72 k-points): 14 s (bands at 11 k-points) and 17 s (bands at 9 k-points) on 4 vCPUs (AMD EPYC).", "Gaussian-process model of a hybrid's correction to the bands, 3 runs: 1 s each on 4 vCPUs (AMD EPYC), summing to 3 s.", "HSE06+SOC single point with band energies, 2 runs (6 atoms, 32 k-points, light settings): 55 s (bands at 20 k-points) and 82 s (bands at 28 k-points) on 16 vCPUs (AMD EPYC).", "BoltzTraP2, band interpolation and Boltzmann transport (6 atoms, 10 bands, 195 irreducible k-points): 5 s on 4 vCPUs (AMD EPYC).", "BoltzTraP2, band interpolation and search for valleys (6 atoms, 10 bands, 195 irreducible k-points): 3 s on 4 vCPUs (AMD EPYC).", "Together these used 52 vCPU-minutes."]}}